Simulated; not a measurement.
{"formula": "Ra2SrBi2", "space_group": "Cmc2_1", "property": "orbital make-up of the electronic states", "method": {"name": "r²SCAN+rVV10, with Löwdin's projections of the states", "program": "our DFT code", "known_error": "In our tests on 61 crystals, our DFT code and VASP agreed within 0.05 eV on a centre and 1 point on a share nine times in ten, but another choice of orbitals often changes a share by 10 to 60% of itself, and typically moves a centre by 0.1 eV, or by 0.3 for an early metal's d and 0.7 for a metal's p."}, "notes": ["Our DFT code projects the states on free atoms' orbitals, made orthogonal by Löwdin's method, and our own script averages over energy, so counts and shares are approximate.", "A shell's centre is the mean energy of the middle 80% of its filled states, over all its element's atoms, and its marks are the means around their 10% and 90% points. Its count includes its share of the bonds, so a formally empty shell has one too.", "Energies are from the valence-band top, and states are counted down to −17 eV. A shell may have gaps between its marks, so its centre is a mean and needn't be a level. Weight in a distant band can pull a mark far out, and the centre too.", "The shares of the highest filled and the lowest empty state are means over any states that are degenerate with them. Those within 0.3 eV can differ, since a flatter band nearby can outweigh that state.", "The empty d shells of Ra and Sr are projected on for the shares, and not for the counts.", "The d shells of Ra and Sr are wide enough to take in part of the neighbours' states, so their weight in the filled states can be too high.", "These states are calculated without spin–orbit coupling, which would split Bi 6p, and could mix or swap the make-up of the band edges.", "The remaining notes are on the crystal's structure and ground state.", "Nearly all the compounds of Ra from which the hull is built are copies of like elements' compounds, so a missing competing phase is likelier than usual.", "The ground state's two gaps alone don't show whether spin–orbit coupling has inverted the bands.", "Without spin–orbit coupling, the gap in r²SCAN+rVV10 of a compound of Pb, Bi or Po can be far wider than the real one, as it is in PbTe and Bi₂Te₃.", "With spin–orbit coupling a gap in r²SCAN+rVV10 is usually too narrow, unless the bands are inverted, so it needn't be nearer the real one than the gap without."], "caution": "Some of these results are doubtful; see the notes after them.", "structure": {"cell": {"a": 5.35, "b": 20.132, "c": 8.971}, "sites": [["Ra", "4a", 0, 0.0387, 0], ["Ra", "4a", 0, 0.2011, 0.3368], ["Sr", "4a", 0, 0.4033, 0.1532], ["Bi", "4a", 0, 0.1793, 0.7492], ["Bi", "4a", 0, 0.4382, 0.7883]], "relaxed_in": "r²SCAN+rVV10", "starting_structure": "a guess, made by putting other elements into another crystal's structure, with its cell estimated from like compounds, by learned potentials and a fit to DFT's volumes"}, "values": {"filled_shells": {"Bi 6s": {"electrons_per_atom": 1.8, "centre_eV": -9.37, "lower_mark_eV": -9.9, "upper_mark_eV": -9.3}, "Bi 6p": {"electrons_per_atom": 4.9, "centre_eV": -0.85, "lower_mark_eV": -1.8, "upper_mark_eV": -0.4}}, "shares_within_0.3_eV_of_the_valence_band_top_percent": {"Bi 6p": 77, "Ra 6d": 12, "Sr 4d": 7, "the rest": 4}, "shares_within_0.3_eV_of_the_conduction_band_bottom_percent": {"Bi 6s": 20, "Ra 6d": 9, "Bi 6p": 6, "Sr 4d": 3, "the rest": 62}, "shares_of_the_highest_filled_state_percent": {"Bi 6p": 92, "Ra 6d": 2, "the rest": 5}, "shares_of_the_lowest_empty_state_percent": {"Bi 6s": 23, "Ra 6d": 5, "Sr 4d": 1, "Bi 6p": 1, "the rest": 70}}, "ground_state": {"method": "r²SCAN+rVV10", "program": "our DFT code", "energy_above_hull_meV_per_atom": 16, "magnetic_order": "none"}, "notes_on_the_results": {"notes": ["The rest of the states lies in shells that aren't named, such as most elements' outer s, or in no orbital, as between the atoms. At the conduction-band bottom it is so large that the named shells are a poor description. Most metals' empty p shells aren't projected on, so their neighbours' counts and shares take in part of that weight."]}, "run_times": {"this_property": ["Our DFT code, r²SCAN+rVV10 single point with density of states, 2 runs (10 atoms, 144 k-points, 847-point k-mesh for the density of states): 3.7 min each on 16 vCPUs (Intel Xeon).", "Of these, the runs added for the analysis of the shells (methods run: r²SCAN+rVV10) used 59 vCPU-minutes.", "Of these, the runs added for the analysis of the band edges (methods run: r²SCAN+rVV10) used 59 vCPU-minutes.", "A calculation may also rest on runs that weren't added for it."]}}